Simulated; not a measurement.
{"formula": "K2PbTh2Te6", "space_group": "C2/m", "property": "orbital make-up of the electronic states", "method": {"name": "r²SCAN+rVV10, with Löwdin's projections of the states", "program": "our DFT code", "known_error": "In our tests on 61 crystals, our DFT code and VASP agreed within 0.05 eV on a centre and 1 point on a share nine times in ten, but another choice of orbitals often changes a share by 10 to 60% of itself, and typically moves a centre by 0.1 eV, or by 0.3 for an early metal's d and 0.7 for a metal's p."}, "notes": ["Our DFT code projects the states on free atoms' orbitals, made orthogonal by Löwdin's method, and our own script averages over energy, so counts and shares are approximate.", "A shell's centre is the mean energy of the middle 80% of its filled states, over all its element's atoms, and its marks are the means around their 10% and 90% points. Its count includes its share of the bonds, so a formally empty shell has one too.", "The shares of the highest filled and the lowest empty state are means over any states that are degenerate with them. Those within 0.3 eV can differ, since a flatter band nearby can outweigh that state.", "In reality the 5f states of Th are much changed by spin–orbit coupling and by correlation, which are left out, so their figures are only a rough guide.", "The rest of the states lies in shells that aren't named, such as most elements' outer s, or in no orbital, as between the atoms. Most metals' empty p shells aren't projected on, so their neighbours' counts and shares take in part of that weight.", "The d shell of Th is wide enough to take in part of the neighbours' states, so its weight in the filled states can be too high.", "The f shell of Th is empty in the free atom, so its count is mixed in from other states, and its weight in the filled states depends much on the projection.", "r²SCAN puts the empty f levels of Th too low, so their share of the lowest empty states can be too high.", "These states are calculated without spin–orbit coupling, which would split Pb 6p, Te 5p, Th 5f and Th 6d.", "The remaining notes are on the crystal's structure and ground state.", "The gap in r²SCAN+rVV10 is typically 20 to 30% too narrow, by our tests.", "With spin–orbit coupling a gap in r²SCAN+rVV10 is usually too narrow, so it needn't be nearer the real one than the gap without."], "structure": {"cell": {"a": 7.916, "b": 13.767, "c": 8.509, "beta": 107.34}, "sites": [["K", "4g", 0, 0.1609, 0], ["Pb", "2c", 0, 0, 0.5], ["Th", "4h", 0, 0.3334, 0.5], ["Te", "4i", 0.279, 0, 0.2813], ["Te", "8j", 0.2428, 0.1725, 0.7171]], "relaxed_in": "r²SCAN+rVV10", "starting_structure": "a calculated one from the Alexandria database"}, "values": {"filled_shells": {"K 3p": {"electrons_per_atom": 6.0, "centre_eV": -13.48, "lower_mark_eV": -13.5, "upper_mark_eV": -13.4}, "Pb 6s": {"electrons_per_atom": 2.0, "centre_eV": -6.88, "lower_mark_eV": -9.6, "upper_mark_eV": -1.4}, "Pb 6p": {"electrons_per_atom": 1.7, "centre_eV": null, "lower_mark_eV": null, "upper_mark_eV": -1.2}, "Th 6d": {"electrons_per_atom": 2.4, "centre_eV": null, "lower_mark_eV": null, "upper_mark_eV": -0.8}, "Th 5f": {"electrons_per_atom": 0.6, "centre_eV": -0.72, "lower_mark_eV": -3.1, "upper_mark_eV": -0.2}, "Te 5s": {"electrons_per_atom": 1.7, "centre_eV": -9.8, "lower_mark_eV": -10.3, "upper_mark_eV": -8.6}, "Te 5p": {"electrons_per_atom": 4.6, "centre_eV": -1.31, "lower_mark_eV": -2.5, "upper_mark_eV": -0.4}}, "shares_within_0.3_eV_of_the_valence_band_top_percent": {"Te 5p": 79, "Th 5f": 8, "Pb 6s": 6, "Th 6d": 5, "the rest": 2}, "shares_within_0.3_eV_of_the_conduction_band_bottom_percent": {"Th 6d": 55, "Th 5f": 25, "Te 5p": 8, "Pb 6p": 2, "the rest": 10}, "shares_of_the_highest_filled_state_percent": {"Te 5p": 74, "Th 5f": 9, "Pb 6s": 9, "Th 6d": 6, "the rest": 2}, "shares_of_the_lowest_empty_state_percent": {"Th 6d": 65, "Th 5f": 11, "Te 5p": 9, "the rest": 14}}, "ground_state": {"method": "r²SCAN+rVV10", "program": "our DFT code", "energy_above_hull_meV_per_atom": 11, "magnetic_order": "none"}, "notes_on_the_results": {"notes": ["Part of Pb 6p lies far down, among the s bands, which pull its lower mark down to −9.0 eV, and can pull its centre too, which comes out at −2.72 eV, so neither is given as a value.", "Part of Th 6d lies far down, among the s bands, which pull its lower mark down to −8.9 eV, and can pull its centre too, which comes out at −2.37 eV, so neither is given as a value.", "Energies are from the valence-band top, and states are counted down to −12 eV, or −17 for K 3p, Pb 6s, Pb 6p, Th 6d, Te 5s and Te 5p. A shell may have gaps between its marks, so its centre is a mean and needn't be a level. Weight in a distant band can pull a mark far out, and the centre too.", "The highest energy at which K 3p holds most of the states is −13.42 eV, and the next band begins 2.70 eV above that."]}, "run_times": {"this_property": ["Our DFT code, r²SCAN+rVV10 single point with density of states (11 atoms, 48 k-points, 567-point k-mesh for the density of states): 80 s on 16 vCPUs (Intel Xeon)."]}}